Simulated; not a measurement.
{"formula": "Sr3NiAs2", "space_group": "Pnma", "property": "electric field gradients and quadrupole couplings", "method": {"name": "r²SCAN+rVV10", "program": "our DFT code", "known_error": "In our tests on 74 crystals, 83 quadrupole couplings of various elements lay typically 10% from the measured ones, and within 25% four times in five, though small ones can be far off."}, "notes": ["The gradients are for atoms at rest. Vzz is the tensor's principal value of largest size. A coupling is the size of eQVzz/h, for the isotope's tabulated quadrupole moment Q (Stone, IAEA, INDC(NDS)-0833, 2021). A site's number counts its element's sites in the structure's order.", "The gradient at Ni is less sure than the known error says. In our repeats of gradients over 0.3 × 10²¹ V/m² that passed our other checks, our DFT code's and VASP's sizes differed by over a quarter at 17 of 48 sites of Ni and 12 of 44 of Ir, against 4% of all others."], "caution": "Some of these results are doubtful; see the notes after them.", "values": {"sites": {"Sr1": {"Vzz_1e21_V_per_m2": 4.36, "asymmetry": 0.7, "isotope": "87Sr", "quadrupole_coupling_size_MHz": 32.1, "highest_NQR_line_MHz": 5.14}, "Sr2": {"Vzz_1e21_V_per_m2": -6.1, "asymmetry": 0.42, "isotope": "87Sr", "quadrupole_coupling_size_MHz": 45.0, "highest_NQR_line_MHz": 7.38}, "Sr3": {"Vzz_1e21_V_per_m2": 7.37, "asymmetry": 0.22, "isotope": "87Sr", "quadrupole_coupling_size_MHz": 54.4, "highest_NQR_line_MHz": 9.03}, "Ni": {"Vzz_1e21_V_per_m2": 13.4, "asymmetry": 0.19, "isotope": "61Ni", "quadrupole_coupling_size_MHz": 52.3, "highest_NQR_line_MHz": 26.3}, "As1": {"Vzz_1e21_V_per_m2": -8.91, "asymmetry": 0.24, "Vzz_axis": "along b", "isotope": "75As", "quadrupole_coupling_size_MHz": 67.0, "highest_NQR_line_MHz": 33.8}, "As2": {"Vzz_1e21_V_per_m2": 6.28, "asymmetry": 0.4, "Vzz_axis": "along b", "isotope": "75As", "quadrupole_coupling_size_MHz": 47.3, "highest_NQR_line_MHz": 24.2}}}, "structure": {"cell": {"a": 11.997, "b": 4.366, "c": 12.086}, "sites": [["Sr", "4c", 0.0593, 0.25, 0.1241], ["Sr", "4c", 0.2125, 0.25, 0.8029], ["Sr", "4c", 0.3817, 0.25, 0.0537], ["Ni", "4c", 0.1269, 0.25, 0.363], ["As", "4c", 0.2995, 0.25, 0.4851], ["As", "4c", 0.4694, 0.25, 0.8151]], "relaxed_in": "r²SCAN+rVV10", "starting_structure": "a guess, made by putting other elements into a known structure and scaling its cell"}, "ground_state": {"method": "r²SCAN+rVV10", "program": "our DFT code", "energy_above_hull_meV_per_atom": 120, "magnetic_order": "none"}, "notes_on_the_results": {"notes": ["By Löwdin's projections, As1's p orbital along the axis of Vzz holds 1.39 electrons, and the two across it 1.31 each on average; As2's p orbital along the axis of Vzz holds 1.29 electrons, and the two across it 1.36 each on average. These counts move charge from anions to cations, so they compare only between sites with like neighbours, and to about 0.03 electron. In our tests an imbalance of under 0.2 electron followed the gradient poorly.", "At Sr1, Sr2, Sr3 and Ni, a coarser mesh of k-points may change the gradient by up to a quarter, or by 0.04 × 10²¹ V/m² where it is small.", "The remaining notes are on the crystal's structure and ground state.", "The ground state's bands, in r²SCAN+rVV10, touch or overlap only slightly, and that functional can close a real gap."]}, "run_times": {"this_property": ["Our DFT code, r²SCAN+rVV10 single point with electric field gradients, 2 runs (24 atoms): 18 s (144 k-points) and 1.7 min (288 k-points) on 16 vCPUs.", "Our DFT code, r²SCAN+rVV10 single point (24 atoms, 144 k-points): 28 s on 16 vCPUs (AMD EPYC).", "Together these used 40 vCPU-minutes."]}}